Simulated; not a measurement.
{"formula": "Fr2ZrW3O12", "space_group": "C2", "property": "point defect", "of": {"defect": "N on O's site", "site": ["O", "4c", 0.1275, 0.6922, 0.6924]}, "method": {"name": "r²SCAN supercell at one k-point, searched from several starting structures in PBEsol, corrected for its size, and set against HSE06's band edges", "program": "VASP 6.6.1, with our DFT code for the band edges and the permittivity, and pydefect 0.10.1 for the correction", "known_error": "Twenty-four acceptors' levels were 0.26 eV from measured ones on average, and mostly too deep; formation energies were 0.5 eV off for Schottky and Frenkel pairs, nearly all in halides, and a like calculation of neutral oxygen vacancies was 0.8 eV off."}, "notes": ["Its structure at a charge of +1 isn't described here, and may differ by bonds that are broken or made. No charge more positive than +3 was calculated, though it may reach one, so a level may be missing, and the formation energy too high. Only the nearest neighbours are listed, so longer bonds may be left out. In such a compound of W, HSE06's gap may be too wide as well as too narrow, and the levels' depths err with it. The edges' error also passes into the formation energies of charged states, and of those with a shallow or localised carrier.", "The remaining notes are on the crystal's structure and ground state.", "Nearly all the compounds of Fr from which the hull is built are copies of like elements' compounds, so a missing competing phase is likelier than usual.", "In a wide-gap oxide of Ti, V, Nb, Ta, Mo or W, the gap in r²SCAN is typically 0 to 15% below the measured edge of absorption, by our tests."], "caution": "Some of these results are doubtful; see the notes after them.", "values": {"host_band_gap_eV": 4.39, "stable_charges": null, "transition_levels": [{"charges": "+3/+2", "above_valence_band_eV": 1.6, "below_conduction_band_eV": 2.79}, {"charges": "+2/+1", "above_valence_band_eV": null, "below_conduction_band_eV": null}, {"charges": "+1/-1", "above_valence_band_eV": null, "below_conduction_band_eV": null}], "formation_energy_with_fermi_level_at_valence_band_top_eV": {"+3": -3.37, "+2": -1.77, "+1": null, "0": 2.44, "-1": 4.25}, "formation_energy_with_fermi_level_in_mid_gap_eV": null, "growth_for_these_energies": {"favours_the_defect": "most", "chemical_potentials_from_elements_at_0_K_eV": {"N": -1.03, "O": -3.28}, "in_equilibrium_with": ["N₂ gas at 1000 K and 1 bar", "elemental W", "solid ZrO₂ from the Materials Project", "solid Fr₂WO₄ (structure by analogy)"]}, "unpaired_electrons": {"+3": 0, "+2": 1, "+1": 0, "-1": 0}, "capture_of_a_carrier": {"charge_before": 0, "captures": "electron", "zero_phonon_line_eV": 2.58, "relaxation_energy_eV": 1.15, "mean_phonon_energy_meV": 68, "huang_rhys_factor": 17.0, "classical_barrier_to_nonradiative_capture_eV": 0.44, "emission_peak_if_radiative_eV": 1.42, "emission_width_at_300_K_eV": 0.71}}, "structure": {"cell": {"a": 12.809, "b": 7.478, "c": 7.409, "beta": 124.93}, "sites": [["Fr", "4c", 0.1274, 0, 0.3775], ["Zr", "2a", 0, 0.5262, 0], ["W", "2b", 0, 0.4798, 0.5], ["W", "4c", 0.247, 0.735, 0.9796], ["O", "4c", 0.0617, 0.5257, 0.3288], ["O", "4c", 0.1214, 0.3238, 0.689], ["O", "4c", 0.1275, 0.6922, 0.6924], ["O", "4c", 0.1316, 0.3288, 0.0577], ["O", "4c", 0.1354, 0.718, 0.0659], ["O", "4c", 0.1901, 0.0125, 0.9399]], "relaxed_in": "r²SCAN", "starting_structure": "a guess, made by putting other elements into another crystal's structure, with its cell estimated from like compounds, by learned potentials and a fit to DFT's volumes"}, "ground_state": {"method": "r²SCAN", "program": "our DFT code", "energy_above_hull_meV_per_atom": 0, "magnetic_order": "none"}, "notes_on_the_results": {"notes": ["Charges from +3 to −1 were calculated, in a supercell of 72 atoms whose images lie 10.5 Å apart. There, at one mean-value k-point, away from Γ, VASP relaxed 17 defect structures with PBEsol, and then, with r²SCAN, the best at each charge that the defect held. A relaxation stops, often at its first step in the second functional, once it is predicted to gain under 4 meV more in the first or 8 meV in the second, and that gain is counted. One that runs out of steps may have up to 50 meV left. The size correction (after Kumagai and Oba) uses a static permittivity of 19 to 26 by axis. Of three sites it is on the one that is lowest at a charge of −1, by 0.02 and 0.70 eV in PBEsol. Its other charges were started only there, and on another site its levels may differ. Of the six sites that O has, only three were calculated.", "Aligned by the mean electrostatic potential, HSE06's valence-band top lies 0.71 eV below r²SCAN's, and its conduction-band bottom 0.38 eV above r²SCAN's, whose gap is 3.29 eV with the supercell's settings. These values leave out spin–orbit coupling, which narrows the ground state's gap by 0.05 eV. Unless it is said below, a deep level stays put while those edges move, so its depth changes by that edge's shift.", "At a charge of −1, it has 2 W at 1.77 to 2.02 Å, where O had 2 W at 1.80 to 2.13 Å. At a charge of +2, with one unpaired electron and 61% of the atoms' spin on one N, it has 1 O at 1.36 Å and 1 W at 2.11 Å, where O had 2 W at 1.80 to 2.13 Å (of which 1 W is now 2.20 Å away), and lies 0.6 Å off the site, and one O atom has moved 0.9 Å towards the defect's site. At a charge of +3, it has 1 O at 1.22 Å and 1 W at 2.08 Å, where O had 2 W at 1.80 to 2.13 Å (of which 1 W is now 2.91 Å away), and lies 0.9 Å off the site, and one O atom has moved 1.0 Å off its site.", "At a charge of 0 the defect can capture an electron from the conduction-band bottom, which frees 2.58 eV. The atoms then move, by 3.4 amu^½ Å in mass-weighted distance, and give 1.15 eV to phonons, so the emission peaks at 1.42 eV. Of that relaxation, 0.35 eV is the correction for the cell's size, mostly for the ions' polarisation beyond it. The motion and its forces are only those within the cell. By the forces that set off that motion, the phonons' mean energy is 68 meV, and so the Huang–Rhys factor is 17. That makes the band 0.66 eV wide at half its height in the cold, and 0.71 eV at 300 K. The two states' parabolas cross 0.44 eV up, which is the classical barrier to capture without light. Any error in HSE06's gap passes into these energies. This capture is at the level (0/−1), 1.81 eV above the valence-band top and 2.58 eV below the conduction-band bottom. That isn't among the levels above, since the state at a charge of 0 misses being stable by 0.20 eV where it comes nearest. In that state, with one unpaired electron and 54% of the atoms' spin on one N, it has 2 W at 1.87 to 2.10 Å, where O had 2 W at 1.80 to 2.13 Å. Stiff modes rule the phonons' mean energy, so the Huang–Rhys factor is a lower bound. The electron is taken from its band's edge, though by this method it first traps itself in this crystal, by 0.53 eV, which would lower the zero-phonon line by as much. In our tests in GaN, this method's emission peaks were 0.15 to 0.9 eV too low.", "The closed shell at a charge of +1 came out unstable beside a stable open one, from whose structure it wasn't started. So a lower form or spin of it may have been missed, and its energy and levels aren't settled. That charge may be the lowest in mid-gap, so the energy there isn't settled.", "These numbers aren't settled, and are only for information. The charges that came out stable are +3, +2 and −1. With the Fermi level at the valence-band top, the formation energy came out at 0.47 eV at a charge of +1. Counted from the valence-band top, the runs put the level (+2/−1) at 2.01 eV. In mid-gap the formation energy came out at 2.06 eV.", "N₂ and O₂ are taken as no richer than at 1000 K and 1 bar, and all else is at 0 K. With the Fermi level less than 1.12 eV above the valence-band top, or less than 0.13 eV below the conduction-band bottom, its energy is below zero, so it would form until it had pushed the Fermi level back."]}, "run_times": {"this_property": ["Our DFT code, r²SCAN single point (18 atoms, 3×3×3 k-mesh): 34 s on 4 vCPUs (Intel Xeon).", "Our DFT code, HSE06 single point with band energies (18 atoms, 16 k-points, bands at 2 k-points): 1.7 min on 16 vCPUs (Intel Xeon).", "Our DFT code, r²SCAN single point with band energies (18 atoms, 4×4×4 k-mesh, bands at 4 k-points): 93 s on 4 vCPUs (Intel Xeon).", "Our DFT code, r²SCAN DFPT Γ-point phonons, permittivity and Born charges with their ground state (18 atoms, 3×3×3 k-mesh, 4×4×4 k-mesh for the field's response in a reduced basis): 8.2 min on 16 vCPUs (AMD EPYC).", "pydefect, finite-size charge corrections, 27 runs: 1 to 4 s each on 4 vCPUs (AMD EPYC), summing to 68 s.", "Its runs, timed or not, include those on the perfect crystal, and any on an element, but not those behind its hull of competing phases."]}}